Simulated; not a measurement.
{"formula": "Hf6PtAl2", "space_group": "P-62m", "property": "electron–phonon coupling and superconductivity", "method": {"name": "An attempt at harmonic phonons and their coupling to the electrons by linear response in r²SCAN, without spin–orbit coupling", "program": "dft", "known_error": "In our tests, several metals that have been made had an imaginary phonon in PBEsol, and of the 48 that didn't, three had one in r²SCAN."}, "structure": {"cell": {"a": 7.919, "c": 3.34}, "sites": [["Hf", "3f", 0.3988, 0, 0], ["Hf", "3g", 0.7331, 0, 0.5], ["Pt", "1a", 0, 0, 0], ["Al", "2d", "1/3", "2/3", 0.5]], "relaxed_in": "r²SCAN", "starting_structure": "a calculated one from the Materials Project"}, "values": {"electron_phonon_coupling_lambda": null, "superconducting_temperature_K": null}, "ground_state": {"method": "r²SCAN", "program": "dft", "energy_above_hull_meV_per_atom": 0, "magnetic_order": "none"}, "notes_on_the_results": {"notes": ["No value is given. In r²SCAN it has an imaginary harmonic phonon, of 3.6i meV at q = (0, 0, 0.5) in the reciprocal axes of the cell that is given. The crystal may distort, or be held by its atoms' own motion, or the functional may be wrong. A mode this small can also come from too few k-points. Over the two modes of that frequency, Hf has 93% of the atoms' mean square displacement. That displacement is 92% along c. Of the mean square motion between Hf and its nearest neighbours (Al, Hf and Pt), 15% is along the bonds and the rest across them. Spin–orbit coupling is left out, which may matter with Pt."]}, "run_times": {"this_property": ["r²SCAN single point, 2 runs (9 atoms): 9 s (63 k-points) and 21 s (735 k-points) on 4 vCPUs.", "r²SCAN relaxation (9 atoms, 275 k-points, 4 steps): 51 s on 4 vCPUs (Intel Xeon Platinum 8175M).", "r²SCAN DFPT electron–phonon coupling with its ground state, Boltzmann resistivity and Eliashberg equations, stopped early after an imaginary phonon (9 atoms, 128 k-points, 16-point q-mesh): 4.6 min on 60 vCPUs (Intel Xeon).", "Together these used 4.7 vCPU-hours."]}}